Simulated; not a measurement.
{"material": "amorphous SiO₂/largely crystalline HfO₂ with an oxide layer of 75% Ac and 25% Eu", "family": "dipole layers between amorphous silica and largely crystalline hafnia", "design": {"dopant": "Eu", "codopant": "Ac", "share": 75}, "added_cations_1e14_per_cm2": {"Ac": 5.44, "Eu": 1.81}, "method": "Learned potentials made this structure. NEP89 quenched the two films, and PET-MAD relaxed them, and then, with every mass set to 25 u, melted the middle of the stack at 5000 K, held it at 3200 K for 4.5 ps, cooled it to 1400 K in 9 ps and then to 100 K, and relaxed it. r²SCAN in VASP at 420 eV (PAW, Γ point, dipole correction) then relaxed it for up to 12 steps, towards 0.12 eV/Å. Atoms tagged 0 stayed where the potentials put them, and those tagged 2 moved as one body. A threshold shift is the vacuum step of a blank, which is the same stack with a layer of HfO₂, less this stack's. The learned potential is poor for open 4f shells, so it melted Y in place of Eu, and only the DFT relaxation tells the two apart. There Eu is trivalent, with its 4f electrons held in the core, so their levels are left out of the gap. Our DFT code has no PAW file of Eu, Gd or Yb with 4f in the core, so VASP calculated these cells. The undoped ones are our DFT code's.", "check_against_measurements": "This method missed its check: for six elements, differences between mean shifts were 0.32 V off, where 0.25 was allowed and predicting no change gives 0.44. That supports a large change's direction, and not its size. The other quantities are unchecked. No measured shift was compared for Ac. No measured shift was compared for Eu.", "limits": "There is no silicon channel, gate metal or fixed charge, and the layer was put at the interface by hand. The potentials have no explicit long-range electrostatics. PET-MAD's energies favour large dipoles more than r²SCAN's do, so it probably exaggerates differences between layers. The slab's free faces can set its gap. The melt's height is fixed by an assumed volume for each oxide, which the added thickness mostly repeats.", "note": "This is one small glass. Its step scatters from glass to glass by 0.6 to 1.2 V, depending on the layer, so only the mean of many is a prediction. A state's shares are of its weight inside VASP's PAW spheres, and another division would give other shares.", "zero_of_the_shifts": "The blank only adds HfO₂ to HfO₂, which should shift nothing, yet its vacuum step lies 0.26 ± 0.05 V from that of the stack with no layer, for an unknown cause. So the zero of these shifts is unsure by about that much, and those from the blank were mostly more negative than the measured ones.", "threshold_shift_of_all_cells_V": {"mean": -0.591, "standard_error": 0.068, "cells": 127, "mean_from_the_stack_with_no_layer": -0.326}, "r2SCAN": {"vacuum_step_hafnia_less_silica_eV": 0.217, "slab_gap_eV": 3.6, "highest_filled_state_shares": {"O": 0.95, "Si": 0.0, "Hf": 0.05, "Ac": 0.0, "Eu": 0.0}, "lowest_empty_state_shares": {"O": 0.43, "Si": 0.13, "Hf": 0.13, "Ac": 0.19, "Eu": 0.13}, "threshold_shift_V": -1.388, "largest_force_left_eV_per_angstrom": 0.084, "dopants": {"Ac": {"effective_coordination_number": 6.19, "oxygen_bond_angstrom": 2.57, "share_of_its_oxygens_on_Si": 0.19, "share_of_its_oxygens_on_Hf": 0.71}, "Eu": {"effective_coordination_number": 4.73, "oxygen_bond_angstrom": 2.261, "share_of_its_oxygens_on_Si": 0.38, "share_of_its_oxygens_on_Hf": 0.38}}, "Si_O_Si_bridges": 45, "oxygens_on_one_Si": 6, "O_O_bonds": 0}, "structure_from_the_learned_potentials": {"cell_angstrom": [10.5, 10.5, 30.0], "elements": "O O O O O Si Si O O O O O O O Si O O Si O O O Si Si Si Si O O Si O O O Si O Si O O O O O O O Si O O O Si O Si O O Si Si O O Si O Si O O Si Si O O O Si O Si O O Si O Si Hf Hf Hf Hf Hf O O O O Hf O O Hf O Hf Hf Hf O O O O Hf O Hf O O O O O O O O O O O O O O O Hf Hf O Hf O Hf O O O Hf O Hf O O O O Hf O Hf O Hf Hf Hf O O O O O O O O O Hf O O Ac O Eu O O O Ac O Ac Ac Eu O O O O Ac O Ac", "tags": "11101111001111100001111010001011000001101101100001000001001011000110000121212121212221212211122211122221221121121221221211112211111121221221221111111111111111111111", "positions_angstrom": [[3.236, 8.79, 12.868], [2.263, 7.488, 10.429], [2.361, 4.848, 10.114], [6.349, 4.383, 5.859], [6.744, 8.98, 9.322], [2.875, 6.116, 11.001], [0.654, 5.649, 12.959], [4.492, 6.287, 11.142], [3.03, 7.819, 6.211], [0.044, 4.913, 8.59], [0.038, 0.129, 10.27], [8.27, 3.106, 12.257], [7.407, 10.193, 11.546], [6.73, 5.024, 11.594], [3.0, 10.142, 12.072], [4.617, 9.996, 6.38], [5.6, 1.878, 5.865], [1.66, 4.864, 8.646], [2.139, 3.711, 7.614], [2.236, 5.877, 12.498], [6.997, 7.56, 11.469], [6.875, 3.402, 11.473], [2.478, 8.798, 9.501], [7.954, 4.515, 6.123], [6.087, 6.314, 10.837], [3.749, 8.804, 8.56], [10.024, 2.492, 7.545], [2.183, 3.877, 5.993], [6.686, 2.938, 9.941], [4.959, 3.397, 7.939], [0.084, 2.042, 12.042], [9.726, 3.27, 11.53], [3.728, 3.622, 5.563], [8.817, 10.15, 6.259], [9.662, 0.844, 5.528], [1.021, 2.878, 5.397], [1.15, 9.013, 8.558], [5.873, 2.548, 12.406], [6.392, 6.346, 9.272], [2.187, 6.271, 8.051], [10.383, 4.684, 11.897], [4.281, 2.32, 11.973], [5.723, 0.973, 8.338], [9.174, 8.609, 10.017], [2.819, 10.028, 10.483], [6.803, 7.678, 8.41], [1.872, 5.429, 5.584], [10.202, 9.527, 9.042], [5.679, 7.827, 7.241], [4.09, 0.768, 12.462], [5.149, 3.364, 6.311], [10.038, 2.383, 5.917], [9.385, 9.998, 7.761], [8.171, 4.303, 7.739], [5.798, 0.552, 6.756], [4.258, 2.302, 10.318], [9.48, 3.697, 8.487], [8.848, 3.365, 5.377], [9.687, 10.185, 12.977], [4.233, 8.568, 7.046], [7.676, 8.942, 10.652], [9.34, 3.154, 9.981], [7.244, 10.468, 6.376], [8.555, 5.945, 5.607], [9.135, 7.288, 6.326], [3.448, 3.414, 12.738], [5.376, 2.363, 9.122], [8.223, 7.359, 7.685], [0.26, 7.228, 6.504], [1.817, 6.752, 6.539], [8.934, 8.699, 5.525], [0.109, 0.428, 11.875], [0.96, 1.314, 24.187], [8.123, 8.302, 20.215], [3.554, 3.064, 23.102], [4.546, 8.286, 20.474], [8.803, 6.564, 23.078], [6.497, 2.692, 20.486], [2.438, 4.813, 22.806], [3.54, 6.61, 20.886], [7.683, 4.815, 22.794], [3.011, 7.798, 17.13], [4.925, 3.068, 24.575], [7.367, 10.058, 24.612], [6.219, 1.313, 24.198], [8.724, 10.074, 20.943], [3.555, 6.566, 23.099], [9.888, 4.872, 15.967], [8.801, 10.064, 23.078], [2.112, 3.062, 24.623], [5.231, 4.75, 19.321], [6.304, 7.469, 20.217], [6.768, 8.789, 14.421], [6.22, 4.814, 24.195], [10.169, 3.064, 24.554], [0.964, 4.812, 24.189], [4.557, 1.47, 18.341], [9.026, 3.036, 20.933], [4.024, 3.457, 16.022], [4.964, 1.32, 22.616], [4.965, 8.314, 22.615], [7.368, 6.564, 24.609], [2.11, 6.564, 24.615], [6.36, 0.071, 19.939], [7.684, 8.314, 22.791], [10.212, 1.318, 22.597], [8.462, 6.339, 20.97], [3.028, 6.044, 18.021], [10.212, 8.318, 22.599], [1.172, 8.487, 17.012], [8.052, 4.702, 18.958], [6.221, 8.312, 24.193], [9.861, 5.59, 19.637], [7.368, 3.065, 24.611], [0.964, 8.315, 24.186], [2.886, 6.963, 15.231], [3.553, 10.067, 23.098], [4.924, 10.067, 24.57], [5.39, 6.022, 14.18], [2.109, 10.065, 24.619], [4.862, 1.383, 20.441], [9.486, 7.177, 15.563], [6.799, 4.735, 20.483], [7.924, 1.494, 18.09], [10.17, 6.565, 24.553], [4.924, 6.566, 24.575], [3.522, 2.964, 20.926], [9.725, 8.05, 17.366], [10.202, 1.148, 19.208], [3.069, 2.208, 17.215], [9.74, 2.977, 16.466], [3.197, 4.964, 19.622], [8.801, 3.065, 23.079], [8.144, 1.354, 20.081], [2.436, 1.316, 22.804], [10.212, 4.812, 22.601], [1.108, 4.873, 20.143], [2.439, 8.318, 22.805], [4.962, 4.819, 22.616], [3.772, 10.186, 20.956], [10.168, 10.07, 24.552], [7.683, 1.314, 22.8], [7.953, 8.634, 18.21], [10.037, 1.164, 17.245], [10.203, 5.862, 17.641], [4.203, 9.144, 16.075], [1.003, 2.443, 20.694], [0.751, 4.92, 14.416], [4.647, 8.078, 14.299], [2.33, 3.295, 18.574], [8.002, 4.818, 15.45], [6.493, 1.381, 15.743], [7.46, 0.482, 13.764], [10.378, 7.038, 13.028], [6.641, 3.352, 17.009], [7.766, 6.666, 13.868], [3.546, 4.874, 14.422], [9.548, 9.944, 16.298], [4.155, 8.647, 18.587], [1.541, 0.101, 12.609], [1.485, 1.129, 16.705], [6.074, 10.063, 17.4], [9.946, 7.618, 19.408], [0.792, 8.79, 14.461]]}, "structure_after_r2SCAN": {"cell_angstrom": [10.5, 10.5, 30.0], "elements": "O O O O O Si Si O O O O O O O Si O O Si O O O Si Si Si Si O O Si O O O Si O Si O O O O O O O Si O O O Si O Si O O Si Si O O Si O Si O O Si Si O O O Si O Si O O Si O Si Hf Hf Hf Hf Hf O O O O Hf O O Hf O Hf Hf Hf O O O O Hf O Hf O O O O O O O O O O O O O O O Hf Hf O Hf O Hf O O O Hf O Hf O O O O Hf O Hf O Hf Hf Hf O O O O O O O O O Hf O O Ac O Eu O O O Ac O Ac Ac Eu O O O O Ac O Ac", "tags": "11101111001111100001111010001011000001101101100001000001001011000110000121212121212221212211122211122221221121121221221211112211111121221221221111111111111111111111", "positions_angstrom": [[3.245, 8.775, 12.857], [2.285, 7.475, 10.419], [2.393, 4.849, 10.092], [6.349, 4.383, 5.859], [6.755, 8.989, 9.3], [2.903, 6.108, 11.014], [0.74, 5.587, 13.0], [4.522, 6.29, 11.139], [3.03, 7.819, 6.211], [0.044, 4.913, 8.59], [0.043, 0.108, 10.277], [8.28, 3.087, 12.239], [7.445, 10.258, 11.455], [6.782, 5.03, 11.557], [3.015, 10.129, 12.072], [4.617, 9.996, 6.38], [5.6, 1.878, 5.865], [1.66, 4.864, 8.646], [2.139, 3.711, 7.614], [2.293, 5.844, 12.493], [7.01, 7.597, 11.476], [6.89, 3.409, 11.465], [2.476, 8.794, 9.509], [7.954, 4.515, 6.123], [6.121, 6.337, 10.859], [3.749, 8.804, 8.56], [10.024, 2.492, 7.545], [2.183, 3.877, 5.993], [6.691, 2.938, 9.93], [4.959, 3.397, 7.939], [0.085, 2.015, 12.022], [9.747, 3.261, 11.536], [3.728, 3.622, 5.563], [8.817, 10.15, 6.259], [9.662, 0.844, 5.528], [1.021, 2.878, 5.397], [1.15, 9.013, 8.558], [5.867, 2.581, 12.393], [6.403, 6.361, 9.282], [2.187, 6.271, 8.051], [10.42, 4.658, 11.92], [4.285, 2.294, 11.964], [5.723, 0.973, 8.338], [9.177, 8.585, 9.988], [2.821, 10.026, 10.478], [6.803, 7.678, 8.41], [1.872, 5.429, 5.584], [10.202, 9.527, 9.042], [5.679, 7.827, 7.241], [4.147, 0.729, 12.424], [5.149, 3.364, 6.311], [10.038, 2.383, 5.917], [9.385, 9.998, 7.761], [8.171, 4.303, 7.739], [5.798, 0.552, 6.756], [4.259, 2.287, 10.305], [9.48, 3.697, 8.487], [8.848, 3.365, 5.377], [9.719, 10.141, 12.994], [4.233, 8.568, 7.046], [7.69, 8.955, 10.637], [9.354, 3.164, 9.978], [7.244, 10.468, 6.376], [8.555, 5.945, 5.607], [9.135, 7.288, 6.326], [3.412, 3.345, 12.73], [5.379, 2.362, 9.129], [8.223, 7.359, 7.685], [0.26, 7.228, 6.504], [1.817, 6.752, 6.539], [8.934, 8.699, 5.525], [0.124, 0.396, 11.896], [1.352, 0.894, 24.135], [8.445, 7.895, 20.252], [3.947, 2.645, 23.05], [4.913, 7.851, 20.431], [9.195, 6.144, 23.027], [6.83, 2.35, 20.436], [2.83, 4.393, 22.755], [3.88, 6.202, 20.828], [8.075, 4.395, 22.742], [3.255, 7.583, 17.151], [5.318, 2.649, 24.524], [7.76, 9.639, 24.56], [6.612, 0.893, 24.146], [9.07, 9.679, 20.913], [3.948, 6.146, 23.047], [10.057, 4.659, 15.967], [9.193, 9.644, 23.026], [2.504, 2.642, 24.571], [5.524, 4.384, 19.249], [6.652, 6.933, 20.286], [6.9, 8.742, 14.517], [6.612, 4.394, 24.144], [10.562, 2.644, 24.502], [1.356, 4.392, 24.137], [4.829, 1.064, 18.331], [9.412, 2.613, 20.903], [4.259, 3.162, 16.014], [5.357, 0.901, 22.565], [5.357, 7.895, 22.563], [7.761, 6.144, 24.558], [2.503, 6.145, 24.564], [6.726, -0.3, 19.914], [8.076, 7.894, 22.739], [10.604, 0.898, 22.545], [8.814, 5.932, 20.986], [3.282, 5.74, 17.925], [10.605, 7.898, 22.547], [1.432, 8.283, 17.175], [8.327, 4.356, 19.011], [6.614, 7.892, 24.142], [10.161, 5.195, 19.643], [7.76, 2.646, 24.56], [1.356, 7.895, 24.135], [3.023, 6.844, 15.256], [3.945, 9.648, 23.046], [5.316, 9.648, 24.518], [5.51, 5.938, 14.176], [2.502, 9.645, 24.568], [5.224, 0.994, 20.391], [9.75, 6.94, 15.65], [7.04, 4.44, 20.496], [8.22, 1.178, 18.078], [10.563, 6.146, 24.501], [5.316, 6.146, 24.523], [3.894, 2.54, 20.896], [10.029, 7.727, 17.468], [10.503, 0.785, 19.149], [3.389, 1.803, 17.122], [9.901, 2.76, 16.449], [3.482, 4.622, 19.48], [9.193, 2.645, 23.027], [8.482, 0.98, 20.058], [2.829, 0.897, 22.752], [10.604, 4.393, 22.549], [1.44, 4.49, 20.046], [2.831, 7.898, 22.754], [5.355, 4.399, 22.564], [4.174, 9.749, 20.922], [10.56, 9.65, 24.5], [8.076, 0.894, 22.749], [8.24, 8.242, 18.28], [10.258, 0.93, 17.217], [10.44, 5.548, 17.673], [4.274, 9.052, 16.108], [1.386, 2.04, 20.639], [0.886, 4.769, 14.403], [4.747, 8.03, 14.261], [2.718, 2.91, 18.496], [8.174, 4.68, 15.494], [6.667, 1.185, 15.78], [7.483, 0.504, 13.726], [10.471, 6.979, 13.1], [6.9, 3.136, 17.134], [7.919, 6.602, 13.983], [3.673, 4.725, 14.534], [9.798, 9.678, 16.364], [4.629, 8.177, 18.53], [1.575, 0.122, 12.605], [1.69, 0.912, 16.579], [6.432, 9.759, 17.331], [10.25, 7.235, 19.475], [0.925, 8.772, 14.587]]}, "run_times": ["melt and quench of 2 cells with the learned potential PET-MAD, 64 runs (164 atoms): 3,180 to 7,196 s each on 4 vCPUs (AMD EPYC).", "r²SCAN relaxation in VASP, 128 runs (164 atoms): 1,221 to 12,076 s each on 16 vCPUs (AMD EPYC, Intel Xeon).", "HSE06 single point in VASP, 4 runs (164 atoms): 1,514 to 2,201 s each on 16 vCPUs (AMD EPYC)."]}